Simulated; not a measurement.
{"formula": "Nb5Ge3", "space_group": "I4/mcm", "property": "relaxed structure and ground state", "method": {"name": "PBE+D3", "program": "dft", "in_general": "The crystal is relaxed with density functional theory in a plane-wave PAW code, using PBE+D3, with spin. That is PBE, a GGA functional, with the D3(BJ) correction for dispersion forces. DFT starts from a learned potential's guess (PET-MAD or PET-OMat) where that lies near the starting structure, and from the starting structure too where the guess goes far. A few collinear magnetic orders are tried wherever a moment survives, and the relaxation keeps the starting symmetry unless such an order lowers it. All this is at 0 K, for perfectly ordered crystals, without zero-point energy, spin–orbit coupling or a Hubbard U."}, "values": {"volume_Å3_per_atom": 16.27, "density_g_per_cm3": 8.7, "formation_energy_eV_per_atom": -0.55, "band_gap_eV": 0.0, "magnetic_order": "none"}, "structure": {"cell": {"a": 10.114, "c": 5.092}, "sites": [["Nb", "4b", 0, 0.5, 0.25], ["Nb", "16k", 0.076, 0.2224, 0], ["Ge", "4a", 0, 0, 0.25], ["Ge", "8h", 0.1657, 0.6657, 0]], "relaxed_in": "PBE+D3", "starting_structure": "a calculated one from the Materials Project", "before_relaxation": {"space_group": "I4/mcm", "cell": {"a": 10.213, "c": 5.162}, "sites": [["Nb", "4b", 0, 0.5, 0.25], ["Nb", "16k", 0.0757, 0.2223, 0], ["Ge", "4a", 0, 0, 0.25], ["Ge", "8h", 0.1652, 0.6652, 0]]}}, "notes_on_the_results": {"notes": ["Relaxed Nb₅Ge₃: space group I4/mcm, 16 atoms in the primitive cell, 16.27 Å³ per atom, 8.70 g/cm³", "Neighbours: Nb1 has 10 Nb (2 at 2.55 and 8 at 3.18 Å) and 4 Ge at 2.69 Å. Nb2 has 6 Ge at 2.67 to 2.93 Å and 9 Nb at 2.88 to 3.36 Å. Ge1 has 2 Ge at 2.55 Å and 8 Nb at 2.70 Å. Ge2 has 10 Nb (2 at 2.67, 4 at 2.69 and 4 at 2.93 Å).", "Formation energy: −0.550 eV per atom, from bcc Nb (space group Im-3m) and Ge (space group Fd-3m).", "Magnetism: no moments. No lower state came from starting with parallel spins.", "Band gap (PBE+D3): none, so it is a metal. The density of states at the Fermi level, averaged over about 0.1 eV, is 0.47 per eV per atom."]}, "run_times": {"this_calculation": ["PBE+D3 single point, 5 runs (16 atoms): from 7 s (45 k-points, spin-polarised) to 15 s (360 k-points) on 4 vCPUs (AMD EPYC), summing to 56 s.", "PBE+D3 relaxation (16 atoms, 160 k-points, 5 steps): 13 s on 16 vCPUs (AMD EPYC).", "PBE+D3 single point with band energies (16 atoms, 160 k-points, bands at 129 k-points): 11 s on 16 vCPUs (AMD EPYC).", "s-dftd3, D3 dispersion energies at several volumes (16 atoms): 1 s on 4 vCPUs (AMD EPYC).", "Together these used 10 vCPU-minutes."]}}